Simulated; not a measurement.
{"formula": "Sr2Pt2In3Sn", "space_group": "Cm", "property": "Bader charges", "method": {"name": "r²SCAN, with Bader's analysis of the density", "program": "our DFT code", "known_error": "In our tests on over 100 crystals, our DFT code's and VASP's mean charges of an element differed by 0.01 e in the median, and by about 0.3 e at most, in perchlorates, where our DFT code's match a calculation with all the electrons."}, "notes": ["Sites are numbered by element in the order of the structure's list, and are given only where an element's atoms differ by 0.05 e or more.", "A Bader charge is not an oxidation state: in a salt it's usually smaller, and in an alloy it also counts how the atoms share the space.", "Our own script averages the atoms' charges, and gives any maximum of the density on a bond between two like atoms of a non-metal or metalloid to those atoms.", "Electrons between the atoms, as in an electride, count as an atom's unless the density has a maximum there.", "The values leave out spin–orbit coupling."], "values": {"mean_charges_e": {"Sr": 1.37, "Pt": -1.5, "In": 0.09, "Sn": -0.02}, "charges_of_unlike_sites_e": {"In1": 0.07, "In2": 0.14, "In3": 0.07}, "mean_basin_volumes_Å3": {"Sr": 19.5, "Pt": 27.8, "In": 25.2, "Sn": 26.9}}, "structure": {"cell": {"a": 11.297, "b": 4.491, "c": 7.772, "beta": 90.4}, "sites": [["Sr", "2a", 0, 0, 0], ["Sr", "2a", 0.1237, 0, 0.4996], ["Pt", "2a", 0.2785, 0, 0.9935], ["Pt", "2a", 0.8442, 0, 0.5024], ["In", "2a", 0.4079, 0, 0.3008], ["In", "2a", 0.4127, 0, 0.6946], ["In", "2a", 0.714, 0, 0.1963], ["Sn", "2a", 0.7144, 0, 0.8024]], "relaxed_in": "r²SCAN", "starting_structure": "a calculated one from the Open Quantum Materials Database"}, "ground_state": {"method": "r²SCAN", "program": "our DFT code", "energy_above_hull_meV_per_atom": 1, "magnetic_order": "none"}, "run_times": {"this_property": ["Our DFT code, r²SCAN single point with Bader charges (8 atoms, 540 k-points): 20 s on 16 vCPUs (AMD EPYC)."]}}